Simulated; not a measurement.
{"material": "amorphous TiO₂", "defect": "O vacancy", "method": "These results are calculated by density functional theory, in the hybrid HSE06 unless a key names another functional. The film is modelled by 6 periodic cells, with no surface, which were chosen from 8 for a low energy and a wide gap. First the learned potential PET-MAD-S 1.6 quenched them from the melt at about 50 K/ps, with springs to keep hot anions from pairing. r²SCAN then aged each by keeping whichever of over 100 local disturbances lowered it, and r²SCAN+rVV10 relaxed it to zero stress. Plain r²SCAN then relaxed its atoms once more. Each site is a random O atom of a cell. The film only relaxes about the defect, and isn't melted or annealed with it. The search can move the defect by a bond or more, and to another place at each charge. Our plane-wave PAW DFT code relaxed each charge at fixed volume and spin, first in r²SCAN (500 eV) from distorted starts and from the neighbouring charges' structures, and then in HSE06 (450 eV) from the best of those, at Γ. Spin–orbit coupling and zero-point motion are left out. Charged cells have Kumagai and Oba's correction, and vertical levels that of Gake et al., both in our own code, with the film's dielectric constants from perturbation theory in r²SCAN, at Γ in one to three of its cells. A carrier that is trapped away from the defect gets a point charge of its own, even in a neutral cell. Where such a neutral has one pair and no spin, the defect's point charge is shifted by the dipole of the ions' moves. With a distant carrier the correction is rough, and can be off by more than the error stated below.", "known_error": "In our tests, mostly on vacancies, H and main-group guests in oxides and nitrides, a site's thermodynamic level in HSE06 moved by 0.05 eV in VASP at the same structures (root mean square), by 0.2 in a cell four times as large, and by 0.2 with 60% more starts, which moved a mean of six sites by 0.1. Most hardly moved, and a few by 1 eV or more. Those starts moved HSE06's vertical levels by 0.4 eV, and formation energies in both HSE06 and r²SCAN by 0.2, apart from two sites in Si₃N₄. Where we compared them, HSE06's gaps of such cells lay from about 1.5 eV under measured ones (SiO₂ and AlN) to about 1 over (Nb₂O₅), so whether a level near an edge is in a real film's gap isn't settled.", "check_against_measurements": "In HSE06, eleven vertical levels in amorphous oxides were 0.9 eV from measured absorption, photoemission and detrapping energies (root mean square), which misses our bar of 0.6, though an absorption also has the attraction that these leave out. The error in a change was 1.2 eV, against 2.1 for predicting none. HSE06's thermodynamic levels in two silicate glasses failed against redox potentials in melts: under 80% of pairs were in order, and changes were worse than predicting none. A melt compensates each charge and these cells don't, and the errors follow the defect's charge, by about 1 eV for each unit.", "definitions": "A level is the Fermi level at which two relaxed charges are equal in energy, whatever barrier lies between them. A vertical level keeps the atoms of its first charge, and has no attraction between electron and hole. Each method's edges are its own highest filled and lowest empty levels of the same cell with nothing added. They can be tail states, and they and the film's own traps can lie on the miscoordinated atoms that a fast quench leaves. U is the level at which a charge gains an electron less that at which it loses one. It is given only at sites where every carrier is on or beside the defect, so its mean needn't be the difference of the mean levels. A carrier counts as spread if under about half of it lies in a sphere of 15 atoms' volume. So small a cell can't hold a shallow, hydrogen-like state. A state with no unpaired electron is spin-restricted. Each method has its own state of each charge, which is the lowest that it found before any correction, except that one with a spread carrier has to be 0.7 eV lower to count, and one with a carrier trapped elsewhere 0.5 eV. Charges that weren't tried can be lower, as the film itself can trap further carriers. A bond is any contact within 0.45 Å of the covalent radii's sum that no third atom bridges at over 80°. But two cations, or two anions, that have two N or O neighbours in common count as bonded only if they share a filled orbital near the gap. Formation energies have the Fermi level at the method's own valence edge, and exchange atoms with O₂ molecules. They leave out what the glass itself gained, where undoing the defect shows a gain. That as first relaxed is of the vacancy where it was made, with no search. An atom's spin or share is that in its Voronoi cell. Where a state lists contacts between the film's cations, two that have an N or O neighbour in common appear only if they share a filled orbital near the gap. A real bond can be missing from that list.", "charges_tried": ["+2", "+1", "0", "−1", "−2"], "site": "3 of 12", "place_angstrom": [8.14, 7.61, 2.1], "bonds_of_the_O_that_was_there_in_r2scan": "Ti at 1.93, Ti at 1.96, Ti at 2.05 Å", "the_host_cells_atoms_by_number_of_bonds_in_r2scan": {"O": {"2": 15, "3": 51, "4": 6}, "Ti": {"5": 11, "6": 23, "7": 2}}, "structure_before_relaxing_made_from_the_r2scan_host": {"lattice_angstrom": [[10.487, 0.106, 0.014], [0.114, 10.981, 0.241], [0.017, 0.239, 10.713]], "positions_angstrom": {"O1": [6.76, 10.45, 10.22], "O2": [5.53, 4.83, 2.28], "O3": [4.77, 5.55, 10.15], "O4": [4.25, 8.07, 8.54], "O5": [6.57, 1.28, 1.33], "O6": [2.35, 3.66, 6.35], "O7": [2.44, 10.53, 4.53], "O8": [7.01, 5.62, 9.1], "O9": [0.89, 9.74, 0.11], "O10": [2.96, 9.18, 2.09], "O11": [5.14, 6.14, 7.32], "O12": [2.54, 11.28, 7.85], "O13": [1.26, 11.02, 2.43], "O14": [10.51, 5.24, 1.99], "O15": [5.25, 8.4, 5.93], "O16": [8.03, 5.24, 6.68], "O17": [10.33, 3.77, 10.89], "O18": [1.51, 1.32, -0.18], "O19": [10.34, 4.93, 7.31], "O20": [3.52, 6.74, 1.22], "O21": [10.3, 7.32, 6.8], "O22": [0.78, 2.41, 7.95], "O23": [7.03, 9.34, 4.1], "O24": [3.74, 6.77, 4.85], "O25": [6.07, 3.58, 7.82], "O26": [4.7, 3.18, 0.64], "O27": [0.74, 2.7, 3.22], "O28": [9.84, 6.08, 9.46], "O29": [2.83, 9.12, 6.83], "O30": [0.33, 7.08, 0.6], "O31": [8.21, 10.33, 1.95], "O32": [8.21, 3.77, 2.57], "O33": [4.35, 1.87, 6.59], "O34": [9.52, 1.55, 1.7], "O35": [2.28, 6.34, 6.64], "O36": [9.49, 0.78, 10.05], "O37": [1.32, 7.17, 3.48], "O38": [3.7, 0.89, 0.93], "O39": [1.83, 5.41, 9.43], "O40": [3.73, 10.24, 10.18], "O41": [3.15, 4.97, 3.31], "O42": [10.23, 10.97, 6.58], "O43": [1.46, 1.49, 5.5], "O44": [0.58, 9.13, 5.17], "O45": [6.75, 1.93, 5.93], "O46": [3.51, 2.12, 3.72], "O47": [2.32, 4.02, 0.86], "O48": [6.95, 8.31, 8.52], "O49": [8.75, 9.08, 10.48], "O50": [0.47, 4.95, 4.96], "O51": [6.54, 6.06, 4.81], "O52": [5.69, 9.83, 1.75], "O53": [7.14, 3.56, 0.11], "O54": [5.52, 7.39, 3.0], "O55": [1.34, 7.93, 8.83], "O56": [5.59, 1.83, 9.49], "O57": [9.43, 2.62, 5.8], "O58": [5.1, 4.12, 5.14], "O59": [5.49, 11.17, 4.68], "O60": [5.88, 7.73, 0.26], "O61": [5.42, 10.62, 7.65], "O62": [3.34, 3.02, 9.01], "O63": [6.24, 2.22, 3.41], "O64": [7.73, 0.83, 7.91], "O65": [9.6, 9.26, 8.29], "O66": [8.37, 7.79, 5.57], "O67": [8.86, 3.25, 8.81], "O68": [8.22, 0.63, 4.18], "O69": [10.38, 9.05, 2.5], "O70": [9.11, 6.4, 3.88], "O71": [7.87, 10.01, 6.6], "Ti72": [10.1, 7.09, 2.41], "Ti73": [6.88, 0.27, 3.06], "Ti74": [0.61, 5.41, 10.81], "Ti75": [2.98, 2.71, 10.76], "Ti76": [8.49, 1.1, 5.98], "Ti77": [5.48, 0.38, 0.22], "Ti78": [4.95, 5.67, 3.89], "Ti79": [7.42, 7.51, 3.91], "Ti80": [9.43, 6.11, 5.74], "Ti81": [3.8, 7.49, 6.71], "Ti82": [4.58, 8.16, 1.65], "Ti83": [1.9, 1.37, 3.67], "Ti84": [1.07, 6.27, 8.04], "Ti85": [3.83, 9.94, 8.34], "Ti86": [7.85, 9.9, 8.75], "Ti87": [0.51, 3.39, 6.18], "Ti88": [2.47, 10.56, 0.81], "Ti89": [1.44, 9.22, 3.44], "Ti90": [6.04, 1.59, 7.64], "Ti91": [1.59, 10.61, 6.23], "Ti92": [5.01, 2.14, 4.78], "Ti93": [0.11, 8.61, 9.93], "Ti94": [6.15, 4.94, 6.49], "Ti95": [5.8, 7.1, 9.22], "Ti96": [2.7, 2.28, 7.46], "Ti97": [3.92, 4.97, 1.14], "Ti98": [9.79, -0.08, 1.13], "Ti99": [6.17, 9.84, 5.77], "Ti100": [9.58, 9.05, 6.4], "Ti101": [9.91, 3.35, 2.09], "Ti102": [5.78, 3.96, 9.72], "Ti103": [6.61, 3.27, 1.87], "Ti104": [2.11, 5.84, 4.5], "Ti105": [8.69, 4.97, 8.52], "Ti106": [7.34, 8.94, 0.95], "Ti107": [10.29, 2.3, 9.58]}}, "gap_in_hse06_ev": 4.27, "gap_in_r2scan_ev": 3.01, "levels": [{"charges": "+2/+1", "above_valence_edge_in_hse06_ev": 3.3, "below_conduction_edge_in_hse06_ev": 0.97, "above_valence_edge_in_r2scan_ev": 2.82}, {"charges": "+1/0", "above_valence_edge_in_hse06_ev": 3.83, "below_conduction_edge_in_hse06_ev": 0.44, "above_valence_edge_in_r2scan_ev": 2.85}, {"charges": "0/−1", "above_valence_edge_in_hse06_ev": 3.7, "below_conduction_edge_in_hse06_ev": 0.57, "above_valence_edge_in_r2scan_ev": 2.88, "notes_on_hse06": ["Here neither charge is the lowest anywhere in the gap.", "Here a carrier lies mainly on the film's atoms beyond the defect's first neighbours at charge −1, in a trap that the film has anyway or that the defect made, or the defect has moved."]}, {"charges": "−1/−2", "above_valence_edge_in_hse06_ev": 3.69, "below_conduction_edge_in_hse06_ev": 0.58, "above_valence_edge_in_r2scan_ev": 3.08, "notes_on_hse06": ["Here a carrier lies mainly on the film's atoms beyond the defect's first neighbours at charge −1 and −2, in a trap that the film has anyway or that the defect made, or the defect has moved."]}, {"charges": "+1/−1", "above_valence_edge_in_hse06_ev": 3.77, "below_conduction_edge_in_hse06_ev": 0.5, "above_valence_edge_in_r2scan_ev": 2.87, "notes_on_hse06": ["Here a carrier lies mainly on the film's atoms beyond the defect's first neighbours at charge −1, in a trap that the film has anyway or that the defect made, or the defect has moved."]}, {"charges": "0/−2", "above_valence_edge_in_hse06_ev": 3.7, "below_conduction_edge_in_hse06_ev": 0.57, "above_valence_edge_in_r2scan_ev": 2.98, "notes_on_hse06": ["Here a carrier lies mainly on the film's atoms beyond the defect's first neighbours at charge −2, in a trap that the film has anyway or that the defect made, or the defect has moved."]}, {"charges": "+1/−2", "above_valence_edge_in_hse06_ev": 3.74, "below_conduction_edge_in_hse06_ev": 0.53, "above_valence_edge_in_r2scan_ev": 2.94, "notes_on_hse06": ["Here a carrier lies mainly on the film's atoms beyond the defect's first neighbours at charge −2, in a trap that the film has anyway or that the defect made, or the defect has moved."]}], "vertical_levels": [{"from_charge": "+2", "to_charge": "+1", "above_valence_edge_in_hse06_ev": 4.21, "below_conduction_edge_in_hse06_ev": 0.06}, {"from_charge": "+1", "to_charge": "+2", "above_valence_edge_in_hse06_ev": 2.21, "below_conduction_edge_in_hse06_ev": 2.06}, {"from_charge": "0", "to_charge": "+1", "above_valence_edge_in_hse06_ev": 2.8, "below_conduction_edge_in_hse06_ev": 1.47}], "u_by_charge_in_hse06_ev": {"+1": 0.53}, "neutral_formation_energy_as_first_relaxed_in_hse06_ev": 3.15, "neutral_formation_energy_as_first_relaxed_in_r2scan_ev": 3.5, "states_in_hse06": [{"charge": "+2", "unpaired_electrons": 0, "lowest_of_the_charges_tried_at_fermi_levels": "below 3.30 eV", "formation_energy_in_hse06_ev": -3.96, "formation_energy_in_r2scan_ev": -2.14, "correction_included_in_hse06_ev": -0.04, "O_atoms_that_moved_over_1.2_angstrom_and_may_have_moved_the_defect": 2, "unpaired_electrons_tried_in_either_method": [0], "starts": {"HSE06": 1, "r²SCAN": 7}, "largest_force_ev_per_angstrom": 0.031, "relaxed_positions_of_atoms_that_moved_over_0.15_angstrom": {"O14": [10.39, 5.33, 2.06], "O15": [5.1, 8.45, 5.88], "O21": [9.95, 7.32, 6.75], "O23": [7.08, 9.17, 4.16], "O24": [3.72, 6.64, 4.93], "O27": [0.85, 2.74, 3.11], "O34": [9.46, 1.55, 1.89], "O35": [2.13, 6.44, 6.67], "O36": [9.48, 0.91, 10.19], "O64": [7.75, 0.68, 7.76], "O65": [9.65, 9.41, 8.35], "O66": [9.03, 6.89, 4.2], "O70": [8.11, 7.53, 2.03], "O71": [7.92, 9.59, 6.54], "Ti79": [7.21, 7.48, 3.7], "Ti80": [9.5, 5.93, 5.71], "Ti87": [0.56, 3.31, 6.3], "Ti100": [9.68, 9.21, 6.52]}}, {"charge": "+1", "unpaired_electrons": 1, "carriers": "on or beside the defect", "lowest_of_the_charges_tried_at_fermi_levels": "above 3.30 eV and below 3.74 eV", "formation_energy_in_hse06_ev": -0.66, "formation_energy_in_r2scan_ev": 0.68, "correction_included_in_hse06_ev": -0.05, "O_atoms_that_moved_over_1.2_angstrom_and_may_have_moved_the_defect": 2, "atoms_with_most_spin": [{"atom": "Ti72", "spin": 0.88, "from_where_the_vacancy_was_made_angstrom": 2.0, "bonds": "O at 1.98, O at 2.05, O at 2.05, O at 2.11, O at 2.13, O at 2.17 Å"}], "unpaired_electrons_tried_in_either_method": [1], "starts": {"HSE06": 1, "r²SCAN": 16}, "largest_force_ev_per_angstrom": 0.023, "relaxed_positions_of_atoms_that_moved_over_0.15_angstrom": {"O21": [9.95, 7.33, 6.78], "O24": [3.75, 6.61, 4.98], "O27": [0.85, 2.75, 3.11], "O34": [9.47, 1.53, 1.92], "O35": [2.12, 6.46, 6.65], "O36": [9.49, 0.91, 10.2], "O54": [5.36, 7.33, 2.96], "O64": [7.75, 0.68, 7.77], "O65": [9.65, 9.41, 8.37], "O66": [8.97, 6.95, 4.28], "O69": [10.38, 9.17, 2.6], "O70": [7.98, 7.54, 2.05], "O71": [7.92, 9.59, 6.55], "Ti79": [7.17, 7.51, 3.71], "Ti80": [9.49, 5.95, 5.72], "Ti100": [9.69, 9.22, 6.54]}}, {"charge": "0", "unpaired_electrons": 2, "carriers": "on or beside the defect", "formation_energy_in_hse06_ev": 3.17, "formation_energy_in_r2scan_ev": 3.54, "O_atoms_that_moved_over_1.2_angstrom_and_may_have_moved_the_defect": 2, "atoms_with_most_spin": [{"atom": "Ti72", "spin": 0.88, "from_where_the_vacancy_was_made_angstrom": 2.0, "bonds": "O at 2.00, O at 2.04, O at 2.05, O at 2.05, O at 2.08, O at 2.18 Å"}, {"atom": "Ti79", "spin": 0.78, "from_where_the_vacancy_was_made_angstrom": 1.9, "bonds": "O at 1.83, O at 1.96, O at 1.99, O at 2.04, O at 2.05 Å"}], "other_minima": [{"uncorrected_energy_over_this_in_hse06_ev": 0.06, "unpaired_electrons": 2}, {"uncorrected_energy_over_this_in_hse06_ev": 0.19, "unpaired_electrons": 0, "carriers": "some trapped elsewhere in the film"}], "unpaired_electrons_tried_in_either_method": [0, 2], "starts": {"HSE06": 4, "r²SCAN": 37}, "largest_force_ev_per_angstrom": 0.029, "relaxed_positions_of_atoms_that_moved_over_0.15_angstrom": {"O20": [3.45, 6.72, 1.05], "O21": [9.93, 7.34, 6.79], "O24": [3.74, 6.59, 4.99], "O34": [9.46, 1.54, 1.9], "O35": [2.12, 6.48, 6.67], "O36": [9.48, 0.91, 10.19], "O37": [1.42, 7.28, 3.56], "O54": [5.26, 7.32, 2.95], "O55": [1.21, 8.0, 8.8], "O64": [7.74, 0.69, 7.78], "O65": [9.64, 9.42, 8.38], "O66": [9.01, 6.94, 4.26], "O69": [10.38, 9.19, 2.6], "O70": [8.07, 7.53, 2.0], "O71": [7.91, 9.61, 6.55], "Ti79": [7.14, 7.56, 3.72], "Ti80": [9.47, 5.97, 5.69], "Ti82": [4.46, 8.12, 1.56], "Ti84": [0.94, 6.35, 8.08], "Ti100": [9.68, 9.23, 6.56]}}, {"charge": "−1", "unpaired_electrons": 1, "carriers": "some trapped elsewhere in the film", "formation_energy_in_hse06_ev": 6.87, "formation_energy_in_r2scan_ev": 6.41, "correction_included_in_hse06_ev": 0.11, "O_atoms_that_moved_over_1.2_angstrom_and_may_have_moved_the_defect": 2, "atoms_with_most_spin": [{"atom": "Ti94", "spin": 0.74, "from_where_the_vacancy_was_made_angstrom": 5.5, "bonds": "O at 1.86, O at 1.95, O at 1.97, O at 2.02, O at 2.06 Å"}, {"atom": "Ti100", "spin": 0.69, "from_where_the_vacancy_was_made_angstrom": 4.9, "bonds": "O at 1.91, O at 1.93, O at 1.95, O at 1.96, O at 1.98 Å"}, {"atom": "Ti87", "spin": -0.49, "from_where_the_vacancy_was_made_angstrom": 6.6, "bonds": "O at 1.84, O at 1.96, O at 1.98, O at 2.04, O at 2.12, O at 2.13 Å"}, {"atom": "Ti96", "spin": -0.29, "from_where_the_vacancy_was_made_angstrom": 8.9, "bonds": "O at 1.87, O at 1.92, O at 1.95, O at 1.97, O at 2.01, O at 2.22 Å"}], "other_minima": [{"uncorrected_energy_over_this_in_hse06_ev": 0.01, "unpaired_electrons": 3}], "unpaired_electrons_tried_in_either_method": [1, 3], "starts": {"HSE06": 4, "r²SCAN": 27}, "largest_force_ev_per_angstrom": 0.015, "relaxed_positions_of_atoms_that_moved_over_0.15_angstrom": {"O6": [2.45, 3.86, 6.11], "O11": [5.07, 6.19, 7.45], "O21": [9.89, 7.32, 6.85], "O23": [7.11, 9.18, 4.21], "O24": [3.8, 6.48, 5.11], "O34": [9.48, 1.57, 1.89], "O35": [2.12, 6.46, 6.74], "O36": [9.48, 0.92, 10.19], "O39": [1.75, 5.55, 9.5], "O54": [5.38, 7.35, 3.0], "O55": [1.18, 8.02, 8.84], "O58": [5.26, 4.01, 5.04], "O65": [9.62, 9.51, 8.4], "O66": [9.11, 6.97, 4.21], "O70": [8.0, 7.55, 2.02], "O71": [7.86, 9.81, 6.63], "Ti72": [10.29, 7.17, 2.56], "Ti79": [7.25, 7.5, 3.69], "Ti80": [9.51, 5.96, 5.74], "Ti84": [0.92, 6.35, 8.13], "Ti93": [0.05, 8.72, 10.01], "Ti100": [9.74, 9.2, 6.48], "Ti104": [2.3, 5.29, 4.95]}}, {"charge": "−2", "unpaired_electrons": 4, "carriers": "some trapped elsewhere in the film", "lowest_of_the_charges_tried_at_fermi_levels": "above 3.74 eV", "formation_energy_in_hse06_ev": 10.56, "formation_energy_in_r2scan_ev": 9.5, "correction_included_in_hse06_ev": 0.2, "O_atoms_that_moved_over_1.2_angstrom_and_may_have_moved_the_defect": 2, "atoms_with_most_spin": [{"atom": "Ti74", "spin": 0.85, "from_where_the_vacancy_was_made_angstrom": 4.2, "bonds": "O at 1.93, O at 2.04, O at 2.04, O at 2.05, O at 2.08, O at 2.23 Å"}, {"atom": "Ti94", "spin": 0.75, "from_where_the_vacancy_was_made_angstrom": 5.5, "bonds": "O at 1.86, O at 1.95, O at 1.98, O at 2.03, O at 2.06 Å"}, {"atom": "Ti100", "spin": 0.6, "from_where_the_vacancy_was_made_angstrom": 5.0, "bonds": "O at 1.90, O at 1.91, O at 1.93, O at 1.96, O at 1.96 Å"}, {"atom": "Ti87", "spin": 0.47, "from_where_the_vacancy_was_made_angstrom": 6.6, "bonds": "O at 1.85, O at 1.95, O at 1.97, O at 2.04, O at 2.13, O at 2.13 Å"}], "other_minima": [{"uncorrected_energy_over_this_in_hse06_ev": 0.05, "unpaired_electrons": 2}, {"uncorrected_energy_over_this_in_hse06_ev": 0.74, "unpaired_electrons": 0}], "unpaired_electrons_tried_in_either_method": [0, 2, 4], "starts": {"HSE06": 5, "r²SCAN": 36}, "largest_force_ev_per_angstrom": 0.043, "relaxed_positions_of_atoms_that_moved_over_0.15_angstrom": {"O6": [2.45, 3.87, 6.11], "O11": [5.07, 6.18, 7.45], "O14": [10.36, 5.3, 2.14], "O17": [10.33, 3.69, 11.04], "O21": [9.91, 7.34, 6.82], "O23": [7.1, 9.17, 4.21], "O24": [3.82, 6.49, 5.12], "O30": [0.28, 7.18, 0.73], "O34": [9.45, 1.51, 2.01], "O35": [2.11, 6.48, 6.71], "O36": [9.47, 0.95, 10.26], "O42": [10.25, 11.12, 6.52], "O54": [5.36, 7.34, 2.99], "O58": [5.26, 4.0, 5.04], "O65": [9.65, 9.49, 8.41], "O66": [9.08, 6.97, 4.21], "O68": [8.2, 0.5, 4.24], "O69": [10.36, 9.19, 2.61], "O70": [7.98, 7.53, 2.02], "O71": [7.88, 9.78, 6.64], "Ti72": [10.29, 7.14, 2.56], "Ti79": [7.24, 7.49, 3.68], "Ti80": [9.51, 5.98, 5.74], "Ti84": [0.93, 6.31, 8.19], "Ti98": [9.77, -0.02, 1.3], "Ti100": [9.76, 9.22, 6.5], "Ti104": [2.29, 5.31, 4.98]}}]}